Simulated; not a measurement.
{"material": "amorphous SiO₂/largely crystalline HfO₂ with an oxide layer of 75% Sn and 25% Ti", "family": "dipole layers between amorphous silica and largely crystalline hafnia", "design": {"dopant": "Ti", "codopant": "Sn", "share": 75}, "added_cations_1e14_per_cm2": {"Sn": 5.44, "Ti": 1.81}, "method": "Learned potentials made this structure. NEP89 quenched the two films, and PET-MAD relaxed them, and then, with every mass set to 25 u, melted the middle of the stack at 5000 K, held it at 3200 K for 4.5 ps, cooled it to 1400 K in 9 ps and then to 100 K, and relaxed it. r²SCAN at 500 eV (PAW, Γ point, dipole correction) then relaxed it for up to 12 steps, towards 0.12 eV/Å. Atoms tagged 0 stayed where the potentials put them, and those tagged 2 moved as one body. The undoped stacks' and crystalline oxides' values were calculated beforehand in the DFT code, with the same PAW files. A threshold shift is the vacuum step of a blank, which is the same stack with a layer of HfO₂, less this stack's.", "check_against_measurements": "This method missed its check: for six elements, differences between mean shifts were 0.32 V off, where 0.25 was allowed and predicting no change gives 0.44. That supports a large change's direction, and not its size. The other quantities are unchecked. No measured shift was compared for Sn. Measured with Ti alone, in other stacks: about +0.25 V for 1 nm of its oxide (Maeng et al., Applied Physics Letters 96, 082905, 2010).", "limits": "There is no silicon channel, gate metal or fixed charge, and the layer was put at the interface by hand. The potentials have no explicit long-range electrostatics. PET-MAD's energies favour large dipoles more than r²SCAN's do, so it probably exaggerates differences between layers. The slab's free faces can set its gap. The melt's height is fixed by an assumed volume for each oxide, which the added thickness mostly repeats.", "note": "This is one small glass. Its step scatters from glass to glass by 0.6 to 1.2 V, depending on the layer, so only the mean of many is a prediction. A state's shares are as the DFT code divides it among the atoms, and another division would give other shares.", "zero_of_the_shifts": "The blank only adds HfO₂ to HfO₂, which should shift nothing, yet its vacuum step lies 0.26 ± 0.05 V from that of the stack with no layer, for an unknown cause. So the zero of these shifts is unsure by about that much, and those from the blank were mostly more negative than the measured ones. This layer's mean shift is negative from the blank and positive from the stack with no layer, so the calculation doesn't show which way it moves a threshold.", "threshold_shift_of_all_cells_V": {"mean": -0.177, "standard_error": 0.064, "cells": 120, "mean_from_the_stack_with_no_layer": 0.059}, "r2SCAN": {"vacuum_step_hafnia_less_silica_eV": -2.151, "slab_gap_eV": 3.317, "highest_filled_state_shares": {"O": 0.96, "Si": 0.03, "Hf": 0.01, "Ti": 0.0, "Sn": 0.0}, "lowest_empty_state_shares": {"O": 0.49, "Si": 0.02, "Hf": 0.08, "Ti": 0.15, "Sn": 0.26}, "threshold_shift_V": 0.461, "largest_force_left_eV_per_angstrom": 0.217, "dopants": {"Sn": {"effective_coordination_number": 4.94, "oxygen_bond_angstrom": 2.03, "share_of_its_oxygens_on_Si": 0.42, "share_of_its_oxygens_on_Hf": 0.54}, "Ti": {"effective_coordination_number": 3.99, "oxygen_bond_angstrom": 1.844, "share_of_its_oxygens_on_Si": 0.38, "share_of_its_oxygens_on_Hf": 0.5}}, "Si_O_Si_bridges": 40, "oxygens_on_one_Si": 16, "O_O_bonds": 0}, "structure_from_the_learned_potentials": {"cell_angstrom": [10.5, 10.5, 29.0], "elements": "O O O O O O O O O Si O O Si Si O Si Si Si O O O O O O O Si O O O O O Si O O O O O O O O O O Si Si Si O Si O O O Si O O O Si Si O O Si Si Si O Si O Si Si O O Si O Si Si O Hf O O O O O O O Hf Hf O O O Hf Hf O Hf O O O Hf Hf O Hf O O O Hf O O O O O O Hf O O O O Hf O O Hf O Hf Hf O O O O Hf O Hf O O O O O Hf O Hf Hf O Hf Hf O Hf O Hf O O O O O O O Ti Sn Sn O Sn O Sn O O O Sn O Sn O O Ti O O O", "tags": "100100010010101110101101110110001101111000110010000000101110111110110000222121121221112121122211111112121211212221111122122112111222221221222122111111111111111111111111", "positions_angstrom": [[0.812, 1.223, 10.163], [7.977, 2.748, 6.774], [0.426, 9.484, 7.357], [1.727, 7.663, 11.441], [2.584, 2.646, 5.647], [4.185, 0.449, 6.108], [9.515, 9.741, 5.17], [1.586, 5.667, 9.768], [2.039, 4.202, 7.673], [7.746, 1.691, 7.97], [10.464, 10.05, 12.25], [6.371, 1.012, 7.513], [2.193, 0.782, 9.382], [0.568, 9.525, 5.73], [9.528, 9.17, 16.669], [5.465, 5.586, 9.408], [1.574, 6.045, 11.346], [9.56, 9.828, 8.144], [6.495, 1.184, 11.731], [1.297, 8.131, 5.233], [8.536, 6.069, 10.083], [3.434, 1.415, 10.202], [8.597, 4.931, 5.533], [7.986, 9.355, 12.246], [7.431, 2.243, 9.442], [0.2, 1.807, 15.667], [0.085, 3.268, 6.145], [9.616, 8.172, 13.906], [6.058, 7.107, 9.311], [8.351, 9.051, 7.389], [9.152, 0.88, 7.974], [5.559, 10.349, 6.766], [4.242, 3.054, 12.242], [0.219, 5.521, 12.063], [2.138, 6.81, 7.409], [2.095, 9.668, 9.602], [9.695, 9.623, 9.74], [7.817, 3.551, 11.725], [9.657, 5.74, 16.443], [9.245, 4.48, 8.117], [2.243, 1.184, 7.799], [7.773, 6.522, 7.484], [9.247, 9.609, 13.276], [2.7, 8.816, 10.847], [9.147, 3.828, 6.608], [1.614, 5.299, 5.35], [4.289, 4.635, 12.151], [8.038, 7.598, 5.147], [1.598, 0.23, 5.397], [6.657, 4.666, 8.744], [1.607, 3.85, 6.155], [4.051, 5.562, 8.667], [10.165, 6.702, 6.513], [6.602, 9.758, 5.626], [7.666, 2.127, 11.023], [1.216, 6.734, 6.074], [9.862, 1.231, 17.005], [3.154, 9.798, 12.045], [5.322, 8.535, 9.43], [2.69, 1.112, 6.23], [5.476, 9.158, 14.758], [2.821, 5.299, 12.043], [6.575, 10.044, 11.966], [3.933, 8.064, 10.116], [10.165, 0.269, 10.821], [8.066, 5.465, 8.664], [5.244, 5.129, 10.931], [9.016, 1.307, 11.227], [8.619, 6.443, 6.111], [5.19, 9.317, 7.998], [2.451, 5.576, 8.421], [8.099, 9.102, 5.777], [5.645, 3.948, 22.035], [4.175, 7.448, 23.423], [2.88, 2.201, 23.798], [6.958, 7.41, 18.203], [5.322, 9.198, 23.848], [7.168, 5.713, 20.263], [9.778, 3.872, 18.068], [8.174, 3.949, 21.845], [8.668, 0.204, 14.336], [6.762, 5.698, 22.326], [1.511, 2.201, 22.323], [1.849, 2.3, 20.216], [1.838, 5.738, 20.199], [2.096, 6.94, 17.986], [1.512, 9.2, 22.32], [0.516, 5.623, 18.482], [0.073, 2.198, 23.849], [3.261, 0.509, 19.733], [4.663, 3.841, 17.951], [2.88, 9.203, 23.795], [2.878, 5.704, 23.797], [4.175, 0.448, 23.425], [8.393, 4.012, 19.774], [4.361, 2.234, 19.881], [3.309, 4.013, 19.685], [6.828, 5.166, 15.954], [7.174, 4.158, 18.184], [1.85, 4.009, 18.299], [5.796, 9.239, 18.464], [2.925, 7.45, 21.838], [1.789, 8.976, 20.042], [5.32, 5.697, 23.848], [4.37, 9.276, 19.959], [8.129, 5.701, 23.802], [7.002, 2.236, 20.075], [5.858, 2.285, 18.309], [0.395, 3.95, 22.036], [7.052, 9.166, 20.179], [0.396, 7.45, 22.035], [0.073, 9.2, 23.848], [9.426, 7.449, 23.428], [1.925, 9.225, 16.759], [9.604, 2.105, 19.804], [5.519, 5.79, 17.722], [9.622, 5.618, 19.956], [2.556, 0.355, 15.599], [4.174, 3.947, 23.426], [8.175, 0.45, 21.844], [10.087, 7.429, 18.412], [8.131, 2.202, 23.803], [8.177, 7.448, 21.844], [0.711, 2.324, 18.492], [7.277, 2.206, 16.503], [6.762, 2.2, 22.328], [4.411, 5.762, 19.552], [7.318, 0.26, 18.169], [4.656, 0.534, 18.047], [2.925, 0.45, 21.839], [5.647, 0.45, 22.036], [9.428, 0.448, 23.427], [0.396, 0.45, 22.032], [1.51, 5.701, 22.322], [3.204, 7.452, 19.676], [5.322, 2.199, 23.853], [6.763, 9.199, 22.325], [8.405, 0.505, 19.846], [5.649, 7.449, 22.035], [9.425, 3.949, 23.43], [8.131, 9.202, 23.801], [8.354, 7.373, 19.693], [2.922, 3.95, 21.842], [0.072, 5.7, 23.85], [3.516, 1.131, 14.121], [4.437, 7.824, 17.936], [7.907, 5.794, 13.422], [1.602, 0.498, 18.542], [1.637, 2.106, 16.454], [3.0, 7.474, 16.33], [8.12, 0.285, 16.247], [3.758, 1.188, 12.172], [1.532, 7.019, 15.379], [8.447, 3.975, 16.424], [5.622, 9.922, 13.296], [0.578, 9.206, 18.306], [6.318, 9.799, 16.02], [9.8, 3.048, 15.164], [0.783, 0.606, 14.735], [8.819, 5.23, 11.811], [3.916, 9.075, 15.27], [10.115, 7.503, 15.658], [6.13, 7.712, 14.511], [9.592, 9.489, 19.644], [6.362, 5.946, 14.341], [4.292, 6.149, 16.163], [6.037, 9.467, 10.557], [5.007, 5.199, 13.482]]}, "structure_after_r2SCAN": {"cell_angstrom": [10.5, 10.5, 29.0], "elements": "O O O O O O O O O Si O O Si Si O Si Si Si O O O O O O O Si O O O O O Si O O O O O O O O O O Si Si Si O Si O O O Si O O O Si Si O O Si Si Si O Si O Si Si O O Si O Si Si O Hf O O O O O O O Hf Hf O O O Hf Hf O Hf O O O Hf Hf O Hf O O O Hf O O O O O O Hf O O O O Hf O O Hf O Hf Hf O O O O Hf O Hf O O O O O Hf O Hf Hf O Hf Hf O Hf O Hf O O O O O O O Ti Sn Sn O Sn O Sn O O O Sn O Sn O O Ti O O O", "tags": "100100010010101110101101110110001101111000110010000000101110111110110000222121121221112121122211111112121211212221111122122112111222221221222122111111111111111111111111", "positions_angstrom": [[0.941, 1.329, 10.109], [7.977, 2.748, 6.774], [0.426, 9.484, 7.357], [1.721, 7.728, 11.436], [2.584, 2.646, 5.647], [4.185, 0.449, 6.108], [9.515, 9.741, 5.17], [1.639, 5.677, 9.799], [2.039, 4.202, 7.673], [7.746, 1.691, 7.97], [10.654, 10.141, 12.127], [6.371, 1.012, 7.513], [2.299, 0.785, 9.368], [0.568, 9.525, 5.73], [9.699, 9.357, 16.588], [5.467, 5.588, 9.4], [1.639, 6.11, 11.362], [9.56, 9.828, 8.144], [6.608, 1.236, 11.68], [1.297, 8.131, 5.233], [8.562, 6.112, 10.054], [3.639, 1.281, 10.128], [8.597, 4.931, 5.533], [8.148, 9.395, 12.203], [7.453, 2.299, 9.42], [0.538, 2.099, 15.326], [0.085, 3.268, 6.145], [9.912, 8.321, 13.853], [6.046, 7.112, 9.312], [8.351, 9.051, 7.389], [9.152, 0.88, 7.974], [5.559, 10.349, 6.766], [3.944, 3.112, 12.096], [0.298, 5.526, 12.064], [2.138, 6.81, 7.409], [2.102, 9.685, 9.626], [9.762, 9.664, 9.731], [7.931, 3.591, 11.717], [10.164, 6.012, 16.298], [9.245, 4.48, 8.117], [2.243, 1.184, 7.799], [7.773, 6.522, 7.484], [9.465, 9.697, 13.146], [2.716, 8.881, 10.895], [9.147, 3.828, 6.608], [1.614, 5.299, 5.35], [4.303, 4.661, 12.136], [8.038, 7.598, 5.147], [1.598, 0.23, 5.397], [6.657, 4.666, 8.744], [1.607, 3.85, 6.155], [4.051, 5.562, 8.667], [10.165, 6.702, 6.513], [6.602, 9.758, 5.626], [7.773, 2.189, 10.979], [1.216, 6.734, 6.074], [10.286, 1.475, 16.698], [3.132, 9.87, 12.115], [5.36, 8.563, 9.439], [2.69, 1.112, 6.23], [5.727, 9.281, 14.657], [2.929, 5.511, 12.114], [6.747, 10.089, 11.881], [4.002, 8.168, 10.222], [10.296, 0.359, 10.725], [8.066, 5.465, 8.664], [5.275, 5.111, 10.92], [9.122, 1.367, 11.135], [8.619, 6.443, 6.111], [5.19, 9.317, 7.998], [2.451, 5.576, 8.421], [8.099, 9.102, 5.777], [6.248, 4.129, 21.747], [4.779, 7.63, 23.135], [3.483, 2.383, 23.51], [7.499, 7.555, 17.952], [5.925, 9.379, 23.56], [7.744, 5.892, 19.984], [10.334, 4.032, 17.746], [8.778, 4.131, 21.557], [8.939, 0.393, 14.117], [7.365, 5.879, 22.038], [2.114, 2.382, 22.035], [2.385, 2.314, 19.86], [2.407, 5.941, 19.914], [2.643, 7.107, 17.701], [2.116, 9.381, 22.032], [1.025, 5.793, 18.136], [0.676, 2.379, 23.561], [3.833, 0.679, 19.408], [5.202, 4.029, 17.725], [3.484, 9.384, 23.507], [3.482, 5.886, 23.508], [4.778, 0.629, 23.137], [8.987, 4.16, 19.492], [4.915, 2.414, 19.644], [3.872, 4.189, 19.41], [7.258, 5.373, 15.789], [7.729, 4.35, 17.95], [2.378, 4.176, 18.06], [6.334, 9.384, 18.182], [3.529, 7.631, 21.55], [2.397, 9.273, 19.695], [5.923, 5.879, 23.56], [4.945, 9.435, 19.687], [8.733, 5.882, 23.514], [7.575, 2.434, 19.816], [6.401, 2.455, 18.049], [0.998, 4.132, 21.748], [7.655, 9.33, 19.884], [1.0, 7.632, 21.747], [0.677, 9.381, 23.56], [10.029, 7.631, 23.14], [1.812, 9.184, 16.23], [10.165, 2.282, 19.475], [6.075, 5.969, 17.514], [10.191, 5.772, 19.644], [2.776, 0.5, 15.475], [4.777, 4.129, 23.138], [8.779, 0.631, 21.556], [10.675, 7.66, 18.21], [8.735, 2.383, 23.515], [8.78, 7.63, 21.556], [1.256, 2.489, 18.125], [7.712, 2.413, 16.272], [7.366, 2.381, 22.04], [4.97, 5.936, 19.346], [7.766, 0.496, 17.941], [5.202, 0.718, 17.816], [3.528, 0.632, 21.551], [6.25, 0.631, 21.748], [10.031, 0.63, 23.139], [1.0, 0.631, 21.744], [2.114, 5.883, 22.034], [3.765, 7.612, 19.396], [5.925, 2.38, 23.565], [7.366, 9.381, 22.037], [8.933, 0.711, 19.563], [6.252, 7.63, 21.747], [10.028, 4.13, 23.142], [8.734, 9.384, 23.513], [8.893, 7.529, 19.421], [3.526, 4.131, 21.553], [0.676, 5.881, 23.562], [3.9, 1.212, 14.11], [4.993, 7.937, 17.681], [7.955, 5.923, 13.296], [2.351, 0.644, 17.855], [1.962, 2.463, 16.085], [3.448, 7.473, 16.014], [8.516, 0.461, 16.024], [3.951, 1.186, 12.124], [2.018, 6.971, 15.103], [8.906, 4.244, 16.166], [5.761, 10.02, 13.187], [1.068, 9.444, 18.081], [6.681, 9.889, 15.851], [10.103, 3.31, 14.815], [1.112, 0.857, 14.452], [8.905, 5.281, 11.762], [4.188, 9.218, 15.254], [10.684, 7.836, 15.564], [6.234, 7.812, 14.291], [10.223, 9.78, 19.47], [6.426, 6.023, 14.242], [4.804, 6.223, 15.908], [6.189, 9.496, 10.494], [5.159, 5.028, 13.462]]}, "run_times": ["melt and quench of 2 cells with the learned potential PET-MAD, 64 runs (168 atoms): 2,033 to 5,583 s each on 4 vCPUs (AMD EPYC, Intel Xeon).", "r²SCAN relaxation, 127 runs (168 atoms): 109 to 1,089 s each on 16 vCPUs (AMD EPYC, Intel Xeon).", "HSE06 single point, 3 runs (168 atoms): 490 to 1,494 s each on 16 vCPUs (AMD EPYC, Intel Xeon)."]}